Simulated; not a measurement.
{"formula": "LuF3", "space_group": "P-3m1", "property": "electric field gradients and quadrupole couplings", "method": {"name": "r²SCAN", "program": "dft", "known_error": "In our tests on 74 crystals, 83 quadrupole couplings of various elements lay typically 10% from the measured ones, and within 25% four times in five, though small ones can be far off."}, "notes": ["The gradients are for atoms at rest. Vzz is the tensor's principal value of largest size. A coupling is the size of eQVzz/h, for the isotope's tabulated quadrupole moment Q (Stone, IAEA, INDC(NDS)-0833, 2021). A site's number counts its element's sites in the structure's order.", "Spin–orbit coupling is left out, which can move the gradients at and beside Lu. In our tests it moved some heavy elements' by next to nothing, and Bi's in Bi₂Se₃ by over half.", "The remaining notes are on the crystal's structure and ground state.", "r²SCAN puts Lu's filled 4f levels above fluorine's 2p band, so a fluoride's gap can be too narrow in r²SCAN. In our tests two Lu fluorides' gaps lay 1.2 to 1.3 eV under those with Y in place of Lu, against 0.2 to 0.3 in HSE06.", "The gap of a halide in r²SCAN is typically 25 to 35% too narrow, by our tests."], "caution": "The crystal's structure or ground state is in some doubt; see the notes after the results.", "values": {"sites": {"Lu": {"Vzz_1e21_V_per_m2": -13.8, "asymmetry": 0.0, "Vzz_axis": "along c (towards a neighbouring F)", "isotope": "175Lu", "quadrupole_coupling_size_MHz": 1169, "highest_NQR_line_MHz": 250}, "F1": {"Vzz_1e21_V_per_m2": 5.21, "asymmetry": 0.0}, "F2": {"Vzz_1e21_V_per_m2": -3.08, "asymmetry": 0.0}}}, "structure": {"cell": {"a": 3.866, "c": 4.268}, "sites": [["Lu", "1a", 0, 0, 0], ["F", "1b", 0, 0, 0.5], ["F", "2d", "1/3", "2/3", 0.1095]], "relaxed_in": "r²SCAN", "starting_structure": "a calculated one from the Materials Project"}, "ground_state": {"method": "r²SCAN", "program": "dft", "energy_above_hull_meV_per_atom": 65, "magnetic_order": "none"}, "notes_on_the_results": {"notes": ["The remaining notes are on the crystal's structure and ground state.", "The crystal lies 65 meV per atom above another structure of this formula, one built by analogy with a form of ErF₃, in space group Pnma."]}, "run_times": {"this_property": ["r²SCAN single point with electric field gradients (4 atoms, 900 k-points): 10 s on 4 vCPUs (Intel Xeon)."]}}